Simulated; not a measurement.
{"material": "amorphous CaZrO₃ on Ge", "family": "amorphous insulators on silicon, germanium and other cubic channels", "design": {"channel": "Ge", "host": "Ca", "guest": "Zr", "share": 0.5, "nitrogen": 0}, "what": "one cell of amorphous CaZrO₃", "formula": "Ca21Zr21O63", "method": "Quenched from the melt with the learned potential PET-MAD, which also gave the vibrations, and relaxed with its cell in r²SCAN (our DFT code). The gap with vibrations is from one snapshot, so its difference from the gap at rest is noisy. A gap is at Γ. It passes over one filled level for every 20 anions, and up to as many empty ones that are spread over fewer than ten atoms. The optical permittivity is from r²SCAN in VASP.", "check_against_measurements": {"summary": "This method failed its check, against internal photoemission from one group on 12 channels and photoemission from seven groups on silicon. Between channels, a change in the insulator's conduction edge over the channel's valence edge was 0.68 eV off (root mean square), where 0.5 was allowed and predicting no change gives 0.70. A change of insulator was 0.69 eV off for electrons, against 0.64, and 0.87 for holes, against 0.92. Without silica, both were about twice as far off as predicting no change. Against internal photoemission, the conduction edges of insulators other than silica lay 0.5 eV too low on silicon, on average, and 0.5 eV too high on germanium. Barriers for holes were 0.7 eV too high on average, and Al₂O₃'s and HfO₂'s on silicon 0.9 to 2.3 eV too high. Nine of the alloy channels weren't compared, SiGe among them. The channel's gap, which the barrier for electrons subtracts, is unchecked, as are the density, the permittivity and the bonds.", "properties": {}}, "caveats": ["By our own rule, a cell is partly crystallised if its cations' strongest Bragg peak is over half a perfect crystal's. Glassy ones have 0.15 to 0.4 of it, and some lie between.", "The hybrid's gaps of these glasses can miss those of real films by about 2 eV either way. Silica's is 9.9 eV against a measured 8.9 (Afanas'ev and Stesmans, 2000)."], "quench_ps": 13.8, "partly_crystallised": false, "density_g_cm3": 4.158, "optical_permittivity_zz": 3.599, "gap_ev": {"r2scan": 4.218, "hse06": 5.248, "dielectric_dependent_pbe0": 6.244, "dielectric_dependent_pbe0_with_vibrations": 5.616}, "cations": {"Ca": {"anions_around": 6.048, "median_bond_angstrom": 2.376}, "Zr": {"anions_around": 6.095, "median_bond_angstrom": 2.118}}, "largest_force_left_ev_angstrom": 0.05, "structure_from_learned_potential": {"lattice_angstrom": [[11.693, 0.0, 0.0], [0.0, 11.693, 0.0], [0.0, 0.0, 11.693]], "sites_fractional": [["O", 0.4105, 0.8489, 0.2048], ["Zr", 0.0054, 0.1579, 0.2187], ["O", 0.6903, 0.7659, 0.7236], ["O", 0.1789, 0.3051, 0.4002], ["O", 0.319, 0.5136, 0.3068], ["O", 0.8767, 0.6258, 0.1822], ["Ca", 0.5263, 0.751, 0.0638], ["Ca", 0.748, 0.2232, 0.3409], ["Zr", 0.5552, 0.8602, 0.7603], ["Ca", 0.4805, 0.4473, 0.1856], ["Ca", 0.8187, 0.9092, 0.8132], ["Ca", 0.2096, 0.114, 0.4722], ["Ca", 0.8038, 0.5198, 0.3588], ["O", 0.5956, 0.2826, 0.7301], ["O", 0.9709, 0.2935, 0.6491], ["O", 0.0829, 0.3003, 0.167], ["Ca", 0.6267, 0.0325, 0.5051], ["O", 0.7065, 0.4985, 0.653], ["O", 0.6838, 0.3894, 0.4204], ["Zr", 0.0348, 0.3429, 0.4828], ["O", 0.8122, 0.4155, 0.1741], ["O", 0.1174, 0.056, 0.2983], ["Zr", 0.7294, 0.3038, 0.0653], ["Ca", 0.0243, 0.6484, 0.8466], ["O", 0.9789, 0.471, 0.4004], ["O", 0.458, 0.1478, 0.8569], ["O", 0.5688, 0.011, 0.6815], ["O", 0.2915, 0.9576, 0.3993], ["O", 0.1817, 0.8168, 0.1612], ["Zr", 0.3085, 0.6824, 0.2531], ["Zr", 0.4652, 0.168, 0.2311], ["Ca", 0.816, 0.3794, 0.7607], ["O", 0.9345, 0.8344, 0.2297], ["Zr", 0.1212, 0.3729, 0.7564], ["O", 0.0924, 0.4667, 0.8905], ["O", 0.9289, 0.7705, 0.7217], ["O", 0.1904, 0.8972, 0.6919], ["O", 0.1417, 0.4466, 0.5937], ["Ca", 0.2631, 0.5351, 0.9834], ["O", 0.6353, 0.958, 0.8833], ["Zr", 0.8821, 0.1365, 0.5931], ["O", 0.7342, 0.1882, 0.5359], ["Zr", 0.2929, 0.8245, 0.8156], ["Zr", 0.2255, 0.3896, 0.2344], ["O", 0.1427, 0.6735, 0.3335], ["Zr", 0.1575, 0.0652, 0.762], ["O", 0.3831, 0.7157, 0.3972], ["Ca", 0.2851, 0.8188, 0.5238], ["O", 0.4941, 0.5102, 0.5319], ["O", 0.6219, 0.5864, 0.2505], ["Ca", 0.0677, 0.9143, 0.9981], ["O", 0.406, 0.8033, 0.6843], ["O", 0.0852, 0.8008, 0.516], ["Zr", 0.803, 0.6435, 0.6561], ["O", 0.5398, 0.0355, 0.1383], ["O", 0.8603, 0.3393, 0.9478], ["O", 0.444, 0.2891, 0.5628], ["O", 0.9901, 0.735, 0.0182], ["O", 0.3186, 0.0926, 0.1438], ["O", 0.3944, 0.6192, 0.1109], ["Ca", 0.0475, 0.6195, 0.4974], ["O", 0.8599, 0.9386, 0.0018], ["O", 0.1358, 0.5449, 0.1406], ["O", 0.3007, 0.3695, 0.0827], ["O", 0.1089, 0.2149, 0.8435], ["O", 0.8083, 0.1215, 0.7553], ["Ca", 0.9839, 0.4375, 0.0674], ["Zr", 0.5636, 0.9208, 0.2831], ["Ca", 0.5553, 0.6571, 0.4319], ["Zr", 0.0472, 0.6962, 0.195], ["O", 0.4959, 0.0708, 0.3631], ["O", 0.6783, 0.8424, 0.1715], ["Ca", 0.3288, 0.4262, 0.4879], ["Zr", 0.2518, 0.9598, 0.2399], ["O", 0.0079, 0.9833, 0.8127], ["Ca", 0.7245, 0.0354, 0.1097], ["O", 0.8431, 0.1823, 0.1614], ["Ca", 0.9199, 0.1455, 0.9241], ["O", 0.2434, 0.9804, 0.8988], ["O", 0.9225, 0.5399, 0.7221], ["O", 0.604, 0.2626, 0.1929], ["Ca", 0.2083, 0.2074, 0.0208], ["Zr", 0.4045, 0.2494, 0.724], ["O", 0.9441, 0.206, 0.413], ["Ca", 0.8186, 0.8637, 0.3882], ["O", 0.6172, 0.8426, 0.4265], ["O", 0.4453, 0.8321, 0.9051], ["O", 0.2933, 0.3684, 0.7791], ["O", 0.2114, 0.6924, 0.8677], ["O", 0.8366, 0.6691, 0.492], ["O", 0.6262, 0.4412, 0.0371], ["Zr", 0.0149, 0.8918, 0.6299], ["O", 0.0536, 0.0932, 0.0677], ["O", 0.7168, 0.0216, 0.3183], ["O", 0.374, 0.3021, 0.286], ["Zr", 0.7212, 0.5588, 0.1197], ["Zr", 0.833, 0.7958, 0.0907], ["Ca", 0.4289, 0.0103, 0.9883], ["O", 0.063, 0.0695, 0.6035], ["O", 0.7188, 0.688, 0.0062], ["O", 0.7023, 0.1658, 0.9636], ["Zr", 0.5996, 0.3855, 0.5645], ["O", 0.2801, 0.144, 0.6649], ["O", 0.8622, 0.9629, 0.5627], ["Zr", 0.6324, 0.1264, 0.81]]}, "structure_after_r2scan": {"lattice_angstrom": [[11.611, 0.17, 0.375], [0.17, 11.741, -0.181], [0.375, -0.181, 11.048]], "sites_fractional": [["O", 0.4148, 0.8326, 0.1257], ["Zr", 0.0099, 0.1814, 0.2372], ["O", 0.6776, 0.7645, 0.7178], ["O", 0.1459, 0.2805, 0.3666], ["O", 0.3078, 0.5331, 0.3158], ["O", 0.872, 0.6193, 0.1926], ["Ca", 0.5223, 0.7134, 0.9748], ["Ca", 0.747, 0.2571, 0.3448], ["Zr", 0.5528, 0.8814, 0.6908], ["Ca", 0.4675, 0.4467, 0.1927], ["Ca", 0.8117, 0.8946, 0.8073], ["Ca", 0.2107, 0.1087, 0.4704], ["Ca", 0.8345, 0.5246, 0.3792], ["O", 0.5563, 0.2884, 0.8032], ["O", 0.9906, 0.282, 0.6434], ["O", 0.0778, 0.3108, 0.1429], ["Ca", 0.5854, 0.1024, 0.5118], ["O", 0.7183, 0.5071, 0.7178], ["O", 0.7115, 0.404, 0.4694], ["Zr", 0.0249, 0.3645, 0.4851], ["O", 0.8001, 0.4097, 0.1954], ["O", 0.0905, 0.0537, 0.3244], ["Zr", 0.7275, 0.3077, 0.0651], ["Ca", 0.0545, 0.6476, 0.8271], ["O", 0.0426, 0.4888, 0.3501], ["O", 0.3299, 0.1227, 0.8628], ["O", 0.5127, 0.0749, 0.6972], ["O", 0.3022, 0.9515, 0.34], ["O", 0.1762, 0.8116, 0.1407], ["Zr", 0.3192, 0.698, 0.2148], ["Zr", 0.4479, 0.1703, 0.2266], ["Ca", 0.8633, 0.3884, 0.7596], ["O", 0.9275, 0.8252, 0.2564], ["Zr", 0.1402, 0.3369, 0.7406], ["O", 0.0493, 0.4579, 0.8452], ["O", 0.9235, 0.7397, 0.7185], ["O", 0.2302, 0.9421, 0.6374], ["O", 0.1688, 0.4251, 0.578], ["Ca", 0.2805, 0.509, 0.9614], ["O", 0.6343, 0.9705, 0.8342], ["Zr", 0.879, 0.1167, 0.5737], ["O", 0.7258, 0.228, 0.635], ["Zr", 0.2943, 0.7948, 0.7627], ["Zr", 0.2029, 0.4091, 0.2466], ["O", 0.1595, 0.7179, 0.3454], ["Zr", 0.1902, 0.0614, 0.7726], ["O", 0.4303, 0.753, 0.339], ["Ca", 0.2901, 0.8185, 0.4804], ["O", 0.5004, 0.5122, 0.5723], ["O", 0.6027, 0.5703, 0.2859], ["Ca", 0.0627, 0.8944, 0.9901], ["O", 0.4182, 0.7787, 0.6195], ["O", 0.1517, 0.7441, 0.6352], ["Zr", 0.7983, 0.6453, 0.6462], ["O", 0.526, 0.0233, 0.1285], ["O", 0.863, 0.3326, 0.9498], ["O", 0.4808, 0.2793, 0.5729], ["O", 0.9851, 0.7253, 0.0239], ["O", 0.3099, 0.1001, 0.1379], ["O", 0.402, 0.6023, 0.0837], ["Ca", 0.1106, 0.6032, 0.5033], ["O", 0.8502, 0.9308, 0.0135], ["O", 0.1423, 0.5536, 0.1292], ["O", 0.3082, 0.369, 0.0977], ["O", 0.0957, 0.1989, 0.8521], ["O", 0.8347, 0.0917, 0.7597], ["Ca", 0.9762, 0.4492, 0.0614], ["Zr", 0.5014, 0.9057, 0.2655], ["Ca", 0.5541, 0.6687, 0.4712], ["Zr", 0.0478, 0.6941, 0.2067], ["O", 0.4838, 0.0689, 0.3564], ["O", 0.6791, 0.8736, 0.2329], ["Ca", 0.3621, 0.4105, 0.4918], ["Zr", 0.2026, 0.978, 0.2046], ["O", 0.0277, 0.9542, 0.8047], ["Ca", 0.7134, 0.0446, 0.1254], ["O", 0.8522, 0.1787, 0.164], ["Ca", 0.9245, 0.1348, 0.9373], ["O", 0.2349, 0.9249, 0.8834], ["O", 0.9303, 0.5162, 0.571], ["O", 0.6028, 0.2461, 0.1988], ["Ca", 0.2189, 0.2204, 0.013], ["Zr", 0.4093, 0.23, 0.739], ["O", 0.9259, 0.2417, 0.4096], ["Ca", 0.7795, 0.8787, 0.4196], ["O", 0.594, 0.9, 0.5117], ["O", 0.4471, 0.8271, 0.8425], ["O", 0.2938, 0.3599, 0.8153], ["O", 0.2424, 0.6634, 0.8513], ["O", 0.7609, 0.6818, 0.4811], ["O", 0.6268, 0.4478, 0.0465], ["Zr", 0.0374, 0.8912, 0.6383], ["O", 0.0802, 0.0687, 0.0908], ["O", 0.7724, 0.0787, 0.4388], ["O", 0.3722, 0.3079, 0.3131], ["Zr", 0.7087, 0.56, 0.1492], ["Zr", 0.8268, 0.7948, 0.1156], ["Ca", 0.4172, 0.9814, 0.9692], ["O", 0.0523, 0.0584, 0.5855], ["O", 0.7028, 0.6983, 0.0405], ["O", 0.7059, 0.1612, 0.9671], ["Zr", 0.6146, 0.3967, 0.6187], ["O", 0.2507, 0.1917, 0.653], ["O", 0.8787, 0.9298, 0.5846], ["Zr", 0.6629, 0.1387, 0.794]]}, "run_times": ["r²SCAN and HSE06 on the channel's crystal in our DFT code (8 atoms): 44 s on 16 vCPUs (Intel Xeon).", "melt, quench and vibrations of the glass with PET-MAD, 6 runs (105 atoms): 1,659 to 1,747 s each on 4 vCPUs (AMD EPYC).", "r²SCAN relaxation of the glass in our DFT code, 6 runs (105 atoms): 138 to 1,186 s each on 16 vCPUs (AMD EPYC, Intel Xeon).", "levels of the glass in our DFT code, once with HSE06 and twice with dielectric-dependent PBE0, 6 runs (105 atoms): 215 to 471 s each on 16 vCPUs (AMD EPYC, Intel Xeon).", "melt and quench of the insulator on the channel with PET-MAD, 10 runs (229 atoms): 800 to 1,301 s each on 16 vCPUs (AMD EPYC, Intel Xeon).", "r²SCAN relaxation of the stack in our DFT code, 10 runs (229 atoms): 224 to 701 s each on 16 vCPUs (AMD EPYC, Intel Xeon)."]}